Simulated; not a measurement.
{"formula": "MgTiNi2Sb2", "space_group": "I-42d", "property": "band gap under pressure", "method": {"name": "r²SCAN, from cells of slightly less and more volume with the shape and atoms relaxed, at 0 K", "program": "dft", "known_error": "In our tests of r²SCAN on nine mostly stiff crystals without moments, the gap's dE/d ln V was on average 1.0 eV from the measured one and its dE/dP 7 meV per GPa, though a soft crystal's error per GPa can be many times that."}, "notes": ["The slopes leave out spin–orbit coupling, which can change them."], "caution": "Some of these results are doubtful; see the notes after them.", "structure": {"cell": {"a": 5.952, "c": 11.931}, "sites": [["Mg", "4a", 0, 0, 0], ["Ti", "4b", 0, 0, 0.5], ["Ni", "8d", 0.2689, 0.25, 0.125], ["Sb", "8c", 0, 0, 0.2468]], "relaxed_in": "r²SCAN", "starting_structure": "a calculated one from the Open Quantum Materials Database"}, "values": {"gap_slope_with_pressure_meV_per_GPa": 1.3, "gap_slope_with_log_volume_eV": -0.15, "least_direct_gap_slope_with_log_volume_eV": -0.15, "hydrostatic_bulk_modulus_GPa": 116}, "ground_state": {"method": "r²SCAN", "program": "dft", "energy_above_hull_meV_per_atom": 0, "band_gap_eV": 0.44, "band_gap_with_spin_orbit_eV": 0.44, "magnetic_order": "none"}, "notes_on_the_results": {"notes": ["With 2% less and more volume (steps of 0.02 in ln V), and the shape and atoms relaxed, the pressure changes by +2.42 and −2.20 GPa, which is a bulk modulus of 116 GPa. Each 1% of volume changes a by 0.33% and c by 0.33%.", "The r²SCAN gap changes by +3 meV when squeezed and by −3 meV when stretched, so dE/d ln V is −0.15 eV and dE/dP is 1.3 meV per GPa.", "The gap stays direct, so the least direct gap has nearly the same slope.", "A slope of under 1 eV in the volume is within the method's error, so even its sign is unsure.", "The remaining notes are on the crystal's structure and ground state.", "Without spin–orbit coupling, a narrow gap in r²SCAN of a compound of Sb, Te, Hg or Tl can be too wide as well as too narrow."]}, "run_times": {"this_property": ["r²SCAN relaxation in a fixed cell, 5 runs (12 atoms, 200 k-points): from 15 s (1 step) to 18 s (4 steps) on 16 vCPUs (AMD EPYC), summing to 81 s.", "r²SCAN single point with band energies, 3 runs (12 atoms, 147 k-points, bands at 37 k-points): 23 to 25 s each on 4 vCPUs (AMD EPYC), summing to 71 s.", "Together these used 26 vCPU-minutes."]}}